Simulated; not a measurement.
{"formula": "MgTiSiO5", "space_group": "Cc", "property": "relaxed structure and formation energy", "method": {"name": "r²SCAN", "program": "dft", "known_error": "On oxides and halides in our tests, it missed measured formation enthalpies by 0.07 eV per atom and volumes by 1% on average. Its competing phases and elements may have used any of our builds. Put on one zero, their energies agreed within 0.13 meV per atom in nine of ten, but about one magnetic run in fifty ended in another state."}, "notes": ["The hull is built from a list of measured and predicted phases of these elements, in the same method. Most of those were relaxed by a learned potential and then loosely by DFT, which in a few left the potential's cell as it was.", "In our tests the cohesive energies of 22 transition metals missed by 0.4 eV per atom on average, and a compound carries its elements' errors in proportion.", "A label such as O1 counts that element's sites, in the structure's order.", "The formation energy is relative to hcp Mg, ω-Ti (lower in r²SCAN than its usual form), diamond Si and O₂ molecules.", "The relaxed crystal is itself among the listed phases, one from the Materials Project.", "In a wide-gap oxide of Ti, V, Nb, Ta, Mo or W, the gap in r²SCAN is typically 0 to 15% below the measured edge of absorption, by our tests."], "caution": "Some of these results are doubtful; see the notes after them.", "structure": {"cell": {"a": 6.817, "b": 8.139, "c": 7.076, "beta": 115.12}, "sites": [["Mg", "4a", 0, 0.1771, 0], ["Ti", "4a", 0.0669, 0.5108, 0.3017], ["Si", "4a", 0.0835, 0.1583, 0.5641], ["O", "4a", 0.0647, 0.415, 0.0656], ["O", "4a", 0.1727, 0.2883, 0.4446], ["O", "4a", 0.2487, 0.0078, 0.681], ["O", "4a", 0.3795, 0.447, 0.901], ["O", "4a", 0.5221, 0.2451, 0.2336]], "relaxed_in": "r²SCAN", "before_relaxation": {"source": "a calculated one from the Materials Project", "space_group": "Cc", "cell": {"a": 6.538, "b": 8.38, "c": 7.161, "beta": 114.79}, "sites": [["Mg", "4a", 0, 0.1715, 0], ["Ti", "4a", 0.0031, 0.493, 0.2481], ["Si", "4a", 0.0045, 0.1732, 0.5146], ["O", "4a", 0.0025, 0.4103, 0.0159], ["O", "4a", 0.1152, 0.2839, 0.3919], ["O", "4a", 0.1824, 0.0481, 0.6765], ["O", "4a", 0.3257, 0.4502, 0.8546], ["O", "4a", 0.3934, 0.2159, 0.138]]}}, "values": {"formation_energy_eV_per_atom": -3.104, "energy_above_hull_meV_per_atom": 62, "cohesive_energy_eV_per_atom": 6.26, "band_gap_eV": 3.45, "gap_is_direct": false, "least_direct_gap_eV": 3.49, "density_g_per_cm3": 3.37, "volume_Å3_per_atom": 11.11, "magnetic_order": "none", "dimensions_of_bonding": 3, "is_polar": true, "nearest_neighbours_Å": {"Si–O": 1.62, "Ti–O": 1.84, "Mg–O": 2.0}, "neighbours": {"Mg": "5 O at 2.00 to 2.22 Å", "Ti": "6 O at 1.84 to 2.05 Å [TiO₆ octahedron, uneven bonds, angles 83 to 104°]", "Si": "4 O (1 at 1.62 and 3 at 1.63 Å) [SiO₄ tetrahedron, angles 99 to 115°]", "O1": "2 Ti at 1.84 and 1.97 Å and 1 Mg at 2.00 Å", "O2, O3, O4 and O5": "1 Si at 1.62 to 1.63 Å, 1 Ti at 1.96 to 2.05 Å and 1 Mg at 2.05 to 2.22 Å"}, "shortest_distances_of_other_pairs_Å": {"Mg–Si": 2.79, "Mg–Ti": 3.03, "Ti–Si": 3.2, "Ti–Ti": 3.54, "Mg–Mg": 3.91}, "lowest_mixture_of_other_formulas": [{"formula": "MgSiO3", "space_group": "P2_1/c", "share_of_atoms": 0.625, "formation_energy_eV_per_atom": -3.069, "structure_is_from": "the Materials Project"}, {"formula": "TiO2", "space_group": "I4_1/amd", "share_of_atoms": 0.375, "formation_energy_eV_per_atom": -3.326, "structure_is_from": "the Materials Project"}], "energy_above_that_mixture_meV_per_atom": 62}, "notes_on_the_results": {"notes": ["DFT reaches this structure both by itself and after a learned potential has taken the relaxation's first steps. No distortion of lower symmetry was looked for, except any that an order of spins or orbitals brings, so the crystal may be unstable against one.", "The crystal's relaxation moved far from the starting structure.", "Through its 5 O, Mg shares edges with 2 Ti and 1 Si, and corners with 2 Ti and 2 Si. Through its 6 O, Ti shares edges with 2 Mg, and corners with 2 Mg, 2 Ti (Ti–O–Ti 137°) and 4 Si. Through its 4 O, Si shares an edge with 1 Mg, and corners with 2 Mg and 4 Ti.", "The TiO₂ in the mixture lies 14 meV per atom below its usual form, which is in space group P4_2/mnm (COD 9001681).", "Another structure of this formula, one from the Materials Project in space group P1, lies 5 meV per atom below the crystal, which counts as a tie, and its volume is about 5% smaller.", "No moments survive from a start with parallel spins.", "The band gap is indirect, from a point near k = (0.31, 0.06, −0.01) to Γ. The least direct gap lies at a point near k = (0.19, 0, 0.05). Here k is in the reciprocal axes of the conventional cell."]}, "run_times": {"relaxation_and_ground_state": ["The learned potential PET-MAD, first guess at the structure, which DFT may not use (16 atoms): 14 s on 4 vCPUs (AMD EPYC).", "r²SCAN single point, 2 runs (16 atoms, spin-polarised): 28 s (48 k-points) and 33 s (63 k-points) on 4 vCPUs (Intel Xeon).", "r²SCAN single point (16 atoms, 245 k-points): 28 s on 16 vCPUs (Intel Xeon).", "r²SCAN relaxation (16 atoms, 63 k-points, 6 steps): 7 s on 16 vCPUs (AMD EPYC).", "r²SCAN relaxation (16 atoms, 36 k-points, 9 steps): 39 s on 4 vCPUs (Intel Xeon).", "r²SCAN single point with band energies (16 atoms, 63 k-points, bands at 90 k-points): 10 s on 16 vCPUs (Intel Xeon).", "r²SCAN single point with band energies (16 atoms, 63 k-points, bands at 54 k-points): 32 s on 4 vCPUs (Intel Xeon).", "Together these used 22 vCPU-minutes."]}}